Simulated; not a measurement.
{"material": "amorphous Ge₃₆As₁₈Te₄₆", "nominal_atomic_percent": {"As": 18.0, "Ge": 36.0, "Te": 46.0}, "how_its_cells_were_made": "A learned potential (a NEP) cooled 6 melts of about 100 atoms (starting temperature 1200 K) at 0.7 K/ps, under 0.3 GPa, and another, PET-MAD, annealed them. VASP, in r²SCAN+rVV10 without spin, then relaxed each glass's atoms and volume at 0 K. The melts were cooled under a load, which was chosen to bring six trial glasses near their measured densities. So fast a quench leaves more disorder than a real glass has, and the composition may really crystallise or unmix.", "cell": "Number 2 of 6. One cell's values scatter about the glass's.", "atoms_in_the_cell": {"As": 18, "Ge": 36, "Te": 46}, "structure": {"method": "A learned potential's quench, last relaxed in r²SCAN+rVV10 by our DFT code.", "cubic_cell_side_angstrom": 14.672, "positions_angstrom": {"As": [[7.68, 13.4, 8.86], [2.49, 3.42, 13.48], [13.3, 4.98, 6.14], [6.45, 8.42, 9.77], [6.09, 1.93, 7.77], [5.97, 7.36, 11.92], [10.7, 12.46, 6.98], [9.71, 13.84, 12.39], [1.8, 6.2, 6.82], [9.31, 10.98, 14.4], [8.35, 11.57, 7.27], [8.94, 6.36, 3.5], [4.23, 2.88, 6.4], [0.78, 4.89, 5.02], [1.92, 1.13, 14.01], [11.21, 12.36, 13.65], [4.63, 7.28, 8.54], [0.62, 9.95, 14.28]], "Ge": [[8.63, 7.48, 1.26], [5.31, 6.8, 2.17], [6.83, 3.89, 9.07], [2.81, 4.21, 7.89], [8.27, 5.71, 14.16], [13.67, 10.89, 5.4], [0.24, 14.65, 2.94], [12.35, 10.61, 7.61], [8.62, 12.36, 1.66], [2.82, 9.79, 10.98], [2.94, 10.28, 7.03], [9.11, 3.95, 2.8], [9.44, 0.84, 4.56], [14.62, 1.34, 0.86], [3.81, 8.5, 5.33], [8.39, 12.27, 10.93], [9.96, 14.21, 8.51], [12.3, 2.61, 7.71], [11.38, 7.85, 12.96], [12.59, 7.3, 5.32], [2.04, 4.37, 1.06], [11.5, 14.17, 5.31], [11.87, 11.15, 11.56], [14.33, 1.52, 11.73], [11.27, 14.44, 10.54], [12.77, 4.37, 14.02], [5.05, 10.38, 10.18], [0.31, 8.02, 12.8], [7.42, 9.11, 13.03], [1.71, 1.52, 4.59], [8.55, 5.86, 11.61], [7.18, 0.75, 1.41], [2.78, 12.42, 3.9], [2.99, 9.14, 0.02], [3.85, 0.61, 0.93], [6.24, 6.59, 6.83]], "Te": [[4.5, 5.02, 9.89], [9.74, 0.05, 1.52], [13.1, 8.91, 11.06], [8.37, 5.65, 7.93], [2.01, 11.55, 12.72], [3.21, 7.54, 12.3], [6.48, 8.86, 5.7], [11.26, 5.57, 11.59], [11.49, 6.57, 2.99], [10.74, 8.74, 6.52], [9.71, 3.71, 0.29], [2.55, 6.88, 1.76], [9.76, 10.16, 10.31], [5.84, 1.5, 13.98], [13.41, 7.03, 0.03], [9.7, 1.83, 7.32], [11.18, 2.85, 3.94], [2.48, 0.29, 8.74], [11.95, 2.27, 10.5], [1.52, 12.73, 1.7], [6.16, 11.53, 12.29], [0.02, 8.7, 4.46], [0.26, 4.19, 12.26], [13.52, 0.42, 6.76], [3.37, 2.78, 2.67], [0.98, 2.65, 8.88], [3.91, 10.19, 3.26], [6.1, 13.08, 1.87], [1.25, 12.19, 6.08], [7.9, 3.23, 11.3], [6.98, 2.49, 3.41], [5.8, 5.13, 0.18], [6.51, 9.07, 0.98], [9.2, 10.99, 3.79], [7.27, 12.66, 5.12], [13.35, 12.93, 10.35], [4.59, 12.0, 8.21], [12.86, 12.82, 3.48], [5.1, 5.0, 5.1], [14.26, 3.81, 1.78], [12.67, 1.07, 13.87], [1.28, 9.43, 8.93], [4.76, 1.21, 9.96], [3.95, 14.55, 4.81], [10.62, 9.27, 1.3], [14.32, 6.03, 8.34]]}}, "density": {"method": "The volume that VASP's r²SCAN+rVV10 gave after the learned potential's quench.", "known_error": "It was about 4% under the measured density in 32 chalcogenide glasses and films.", "g_per_cm3": 5.17}, "thermal_conductivity": {"method": "Calculated by the harmonic theory of Allen and Feldman, in r²SCAN+rVV10 without spin, by our plane-wave PAW DFT code. That relaxed the cell's atoms again at its volume, to 0.003 eV/Å, and found its force constants by perturbation theory, at 300 eV and Γ. They were interpolated to 4×4×4 wavevectors, with the long-ranged forces of the Born charges. A mode's diffusivity sums its couplings to the others by the heat flux, and we gave that sum's delta function a Gaussian's standard deviation of 0.36 meV, which is four spacings of the lower half of the modes. The modes have Bose–Einstein statistics, and the structure is frozen at every temperature. Anharmonicity, the long free paths of sound waves, any electrons' heat and a film's interfaces are left out.", "known_error": "It usually reads low, and it failed its check on changes. For about 35 chalcogenide glasses and films at room temperature, it gave a median of about 0.75 of the measured value, and 0.6 to 1.15 for eight in ten. Most bulk selenides read about 0.7, as did Ge₂Sb₂Te₅, the best-measured film, while one laboratory's films and two Te-rich glasses mostly read high. It followed the changes among bulk Ge–Ga–Se glasses, but among like tellurides it did worse than assuming none. Other temperatures are unchecked, and many such glasses soften or crystallise below 600 K.", "cautions": ["Some of these results are doubtful; see the notes after them."], "at_300_k_w_per_m_k": 0.127, "along_x_y_and_z_at_300_k_w_per_m_k": [0.119, 0.138, 0.124], "by_temperature_w_per_m_k": {"100 K": 0.118, "150 K": 0.123, "200 K": 0.125, "250 K": 0.126, "300 K": 0.127, "400 K": 0.128, "500 K": 0.128, "600 K": 0.128}, "notes_on_the_results": {"cautions": ["In this cell, some interpolated modes away from Γ are imaginary, and are left out."]}}, "dielectric_response": {"method": "Perturbation theory in r²SCAN+rVV10 by our DFT code, on one shifted k-point, with the ions' part from the harmonic modes at Γ. One soft mode can dominate that part in a cell.", "known_error": "These weren't checked against measurements, and defect levels in a quenched cell's gap can inflate them. In 99 chalcogenide cells the electronic constant was a median 6% above that of a method in VASP, and the static one 9%. In this cell, the program warned that the k-points may be too few for this response.", "electronic_dielectric_constant": 15.2, "static_dielectric_constant": 22.3, "mean_born_charges_e": {"As": -0.26, "Ge": 1.76, "Te": -1.28}}, "run_times": ["r²SCAN+rVV10 relaxation, perturbation theory with a field and Allen–Feldman sums in our DFT code (100 atoms): 1,064 s on 16 vCPUs (AMD EPYC)."]}